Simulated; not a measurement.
{"formula": "BaCeO3", "space_group": "R-3c", "property": "electric field gradients and quadrupole couplings", "method": {"name": "r²SCAN", "program": "dft", "known_error": "In our tests on 74 crystals, 83 quadrupole couplings of various elements lay typically 10% from the measured ones, and within 25% four times in five, though small ones can be far off."}, "notes": ["The gradients are for atoms at rest. Vzz is the tensor's principal value of largest size. A coupling is the size of eQVzz/h, for the isotope's tabulated quadrupole moment Q (Stone, IAEA, INDC(NDS)-0833, 2021).", "Spin–orbit coupling is left out, which can move the gradients at and beside Ce. In our tests it moved some heavy elements' by next to nothing, and Bi's in Bi₂Se₃ by over half.", "The remaining notes are on the crystal's structure and ground state.", "The gap in r²SCAN is typically 20 to 30% too narrow, by our tests."], "values": {"sites": {"Ba": {"Vzz_1e21_V_per_m2": 8.85, "asymmetry": 0.0, "isotope": "137Ba", "quadrupole_coupling_size_MHz": 50.5, "highest_NQR_line_MHz": 25.3}, "Ce": {"Vzz_1e21_V_per_m2": 6.03, "asymmetry": 0.0}, "O": {"Vzz_1e21_V_per_m2": 1.22, "asymmetry": 0.63, "Vzz_axis": "at 85° to its shortest bond (to Ce)", "isotope": "17O", "quadrupole_coupling_size_MHz": 0.758, "highest_NQR_line_MHz": 0.213}}}, "structure": {"cell": {"a": 6.273, "c": 15.116}, "sites": [["Ba", "6a", 0, 0, 0.25], ["Ce", "6b", 0, 0, 0], ["O", "18e", 0.4289, 0, 0.25]], "relaxed_in": "r²SCAN", "starting_structure": "a calculated one from the Materials Project"}, "ground_state": {"method": "r²SCAN", "program": "dft", "energy_above_hull_meV_per_atom": 0, "magnetic_order": "none"}, "notes_on_the_results": {"notes": ["By Löwdin's projections, O's p orbital along the axis of Vzz holds 1.64 electrons, and the two across it 1.61 each on average. These counts move charge from anions to cations, so they compare only between sites with like neighbours, and to about 0.03 electron. In our tests an imbalance of under 0.2 electron followed the gradient poorly."]}, "run_times": {"this_property": ["r²SCAN single point with electric field gradients (10 atoms, 6×6×6 k-mesh): 19 s on 4 vCPUs (AMD EPYC).", "r²SCAN single point (10 atoms, 6×6×6 k-mesh): 19 s on 4 vCPUs (AMD EPYC).", "Together these used 2.5 vCPU-minutes."]}}